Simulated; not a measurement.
{"formula": "Rb2CuSbCl6", "space_group": "Fm-3m", "property": "refractive index and optical absorption", "method": {"name": "r²SCAN+rVV10 by independent particles, moved to HSE06's gap, without excitons, local fields, phonons or spin–orbit coupling", "program": "dft", "known_error": "In our tests on 54 crystals with direct gaps over 1.2 eV, it missed the refractive index measured below the gap by 3% on average, while Abbe numbers were about a quarter too high, and absorption near the edge was often only half the measured."}, "notes": ["The onsets share the error of HSE06's gap. In our tests on 80 compounds of Cu or Ag, HSE06 missed the measured gap by 0.35 eV on average, and was usually too narrow.", "Coordinates of k are in the reciprocal axes of the conventional cell.", "The remaining notes are on the crystal's structure and ground state.", "r²SCAN binds monovalent Cu in halides too weakly against divalent Cu and the metal, by 0.3 to 0.5 eV for each Cu atom in our tests against measurement. So it makes the real CuCl, CuBr and CuI unstable, and halides with less Cu too stable.", "r²SCAN+rVV10 puts Cu's and Ag's filled d levels too high, so such a compound's gap is typically 1 to 2 eV too narrow, and can close."], "caution": "Some of these results are doubtful; see the notes after them.", "structure": {"cell": {"a": 10.216}, "sites": [["Rb", "8c", 0.25, 0.25, 0.25], ["Cu", "4a", 0, 0, 0], ["Sb", "4b", 0.5, 0.5, 0.5], ["Cl", "24e", 0.2409, 0, 0]], "relaxed_in": "r²SCAN+rVV10", "starting_structure": "a calculated one from the Open Quantum Materials Database"}, "values": {"refractive_index_at_long_wavelengths": 2.23, "electronic_permittivity": 4.96, "refractive_index_at_589_nm": 2.51, "abbe_number": null, "onset_of_direct_absorption_at_1_per_μm_eV": 2.85, "onset_above_band_gap_eV": 1.22, "onset_of_direct_absorption_at_10_per_μm_eV": 2.85, "direct_absorption_at_589_nm_per_μm": 0, "efficiency_of_an_ideal_solar_cell_0.5_μm_thick_by_direct_absorption_percent": 3.2}, "ground_state": {"method": "r²SCAN+rVV10", "program": "dft", "energy_above_hull_meV_per_atom": 19, "magnetic_order": "none"}, "notes_on_the_results": {"notes": ["Every transition is moved up by 0.93 eV, which makes the least direct gap 2.85 eV, as in HSE06. The band gap in HSE06 is 1.63 eV, and without phonons nothing is absorbed between the two.", "The transition across r²SCAN+rVV10's least direct gap, at a point near k = (0.71, 0.48, 0.3), is allowed: its Kane energy 2|p|²/m is 1.20 eV, as a mean over polarisations.", "Up to 10 eV, the mean ε₂, smoothed by 0.1 eV, has peaks of 7.9 at 3.0 eV, 8.9 at 3.6 eV, 1.7 at 5.5 eV and 3.0 at 7.3 eV.", "The index rises by 0.4005 from 656 to 486 nm, for an Abbe number of 3.8, which doesn't count, since with phonons the crystal would absorb some of that light across its indirect gap.", "Sunlight (AM1.5G) offers 24.6 mA/cm² above the band gap of 1.63 eV, of which a film 500 nm thick on a mirror, with no reflection at its front, absorbs 2.7 by direct transitions. With only the radiative loss of a perfect absorber with that gap, a film's efficiency would be 3.2%. With so indirect a gap a real film also absorbs with a phonon's help, as silicon does, and could be far more efficient.", "Spin–orbit coupling, which is left out, narrows the least direct gap by 0.23 eV, and may move the onsets by as much."]}, "run_times": {"this_property": ["HSE06 single point with band energies (10 atoms, 4×4×4 k-mesh, bands at 1 k-point): 49 s on 16 vCPUs (Intel Xeon).", "r²SCAN+rVV10 single point with independent-particle optics (10 atoms, 4×4×4 k-mesh, 96 bands, k·p interpolation between the k-points): 17 s on 4 vCPUs (AMD EPYC).", "r²SCAN+rVV10 single point with independent-particle optics (10 atoms, 4×4×4 k-mesh, 1 k-point for the optics, 19 empty bands): 11 s on 4 vCPUs (AMD EPYC).", "Together these used 15 vCPU-minutes."]}}